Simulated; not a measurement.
{"property": "core-level binding energies and their shifts (XPS)", "surface": "bare monoclinic ZrO₂(-111)", "species": "SiMe2Cl2 (dichlorodimethylsilane), after a reaction on the surface. It is split into C2H6ClSi (bonded to the surface's O and Zr) and Cl (bonded to the surface's Zr). Within the adsorbate 1 Si–Cl bond opened.", "structure_from": "r²SCAN+rVV10 in our DFT code relaxed it, after a search with a learned potential. That search was for the whole adsorbate and met this product on the way, so other products may lie lower, and the barrier to it wasn't calculated. In that functional it lies at -2.79 eV from the clean slab and the free adsorbate.", "series": ["Core levels of the products of the adsorption of the methylchlorosilanes on bare monoclinic ZrO₂(-111), changing the number of Cl", "Core levels of the products of the adsorption of SiMe2Cl2 on bare oxides, changing the oxide"], "slab": "The slab was cut from the bulk crystal, with 3 trilayers, of which the lowest is held. Its back is bare and relaxed. Here its cell has 72 O, 36 Zr, Si, 2 C, 6 H and 2 Cl in all, on 1.33 nm², which makes 0.75 of the added species per nm².", "definition": "A binding energy is the energy that takes one electron out of that atom's core shell, with the other electrons relaxed and the nuclei held, as in the main line of an X-ray photoelectron spectrum (XPS). It counts from the clean face's vacuum level, with the substrate's own lines held where they are on the clean face, as spectra are aligned in practice. A measured spectrum counts from the sample's Fermi level, and so lies several eV lower, so it's the distances between the lines here, the substrate's included, that compare with one. A shift is this line less the other, so that a positive one is a higher binding energy. Its initial-state part is the change in the depth of the shell's Kohn–Sham level without a hole, and its final-state part is the rest, which is negative where the hole is better screened. Satellites, multiplets and vibrations are left out.", "method": "Plane-wave PAW DFT in VASP 6.6.1, in r²SCAN, HSE06 and PBEsol, all on that one structure, with a cutoff of 450 eV, real-space projectors, Gaussian smearing of 0.05 eV, the Γ point, and the Coulomb kernel cut off across the vacuum. The PAW files are O, Zr_sv, Si_GW, C, H and Cl_GW. Each energy is the difference of two self-consistent total energies, with and without the hole (ΔSCF). The hole is spherical and has no spin, and the rest of the core is frozen. The runs have no spin. The electron leaves the slab. Our own classical correction turns the thin slab, with a hole in every cell, into a thick solid with one hole. It treats the hole as a charge in a layered dielectric (after Komsa and Pasquarello, Phys. Rev. Lett. 110, 095505, 2013), whose permittivity is the slab's own answer to a field in r²SCAN. With a hole the bands' fillings are held, with few or no empty bands, so VASP's warnings of too few bands and of their order are expected. The energy is minimised until a step gains under 3 meV, or for at most 16 steps (twice, if those still gain over 30), in PBEsol from the ground state's orbitals, and then in each other functional from the last one's. That aims at the state which grows out of the ground state, though where the hole pulls an empty level down, electrons can drift into it. Charges are Bader's, from critic2, and count the hole's own. They're only a rough guide to a shift, since a hole makes its atom's basin swell, and the border between two atoms of one element moves easily. So a species' gain of Bader electrons overstates what the hole draws from the slab, most of all where its atom is bonded to the surface. A bond here is a distance within about 0.4 Å of the sum of two covalent radii. For H that is 0.3 Å, so a line's fragment may be named without an H that bridges to the surface.", "scale": "The calculation gives only differences, so each functional is made to match one measured line of each element, which no shift depends on: Si 2p3/2 at 107.1 eV in SiH4 gas (our estimate from the 107.3 eV that Ozaki et al., 2016 give for Si 2p, which we take for the doublet's centre); Cl 2p3/2 at 207.39 eV in HCl gas (as given by Beach, 1985); C 1s at 290.84 eV in CH4 gas (as given by Wang and Chong, 2025); Zr 3d5/2 at 178.8 eV from the Fermi level in zirconium (as given by the X-Ray Data Booklet), with HSE06 made to match r²SCAN on ZrCl4 gas instead; O 1s at 539.9 eV in H2O gas (as given by Ozaki et al., 2016). ", "known_errors": "Our lab check was on OH, water and small molecules on oxides, half of them on TiO₂. r²SCAN missed 14 measured shifts between two lines of one element in one sample by 0.30 eV on average, or 11% of their mean size (HSE06 by 0.31 eV and PBEsol by 0.29 eV), and by 1.1 at most, and had the right sign in 14 of the 14 of 0.2 eV or more. It missed 4 distances between lines of unlike elements by 0.34 eV on average, or 0.16% (HSE06 by 0.26 eV and PBEsol by 0.53 eV), and by 0.5 at most. That met our own marks. It had no case like this one, with such a species on this sort of substrate, so these values' errors may be larger. A transition metal's own line in a compound is less sure: r²SCAN missed 6 measured shifts of Ti, Cr, Fe and Co between gases by 0.45 eV on average, or 18% (HSE06 by 0.30 eV). The scale of Zr is set in a metallic crystal, and carries over to other materials less well. On such scales r²SCAN's binding energies of gases were off from measurements by -0.1 to +0.1 eV for Sn, -1.2 to -0.3 eV for Ti, -1.1 to -0.3 eV for Cr, +0.3 to +0.4 eV for Fe and +0.2 to +0.9 eV for Co (at most 0.3%), and no other element was tested. A distance between such a line and another element's has that error too, and shifts between like compounds should be surer. On the molecules by which we chose the PAW files, r²SCAN's shifts differed on average from those of all-electron PySCF, whose whole core relaxes, by 0.18 eV for Si (7%; 6 molecules; 0.11 eV in the final-state part alone), 0.09 eV for Cl (3%; 7 molecules; 0.03 eV in the final-state part alone), 0.05 eV for C (1%; 10 molecules; 0.03 eV in the final-state part alone), 0.05 eV for Zr (2%; 4 molecules; 0.05 eV in the final-state part alone) and 0.03 eV for O (2%; 8 molecules; 0.05 eV in the final-state part alone). In tests on a few insulators and semiconductors, a line moved by 0.03 eV on average and 0.16 at most with the holes twice as far apart, at the same coverage (21 holes, in PBEsol); by 0.03 eV on average and 0.10 at most with a thicker slab (9 holes, in PBEsol); by 0.01 eV on average and 0.08 at most with a finer k-mesh (15 holes, in PBEsol); by 0.03 eV on average and 0.13 at most with a cutoff of 600 eV and exact projectors (9 holes, in r²SCAN). Between our thin slabs of one compound, the distance of the substrate's own lines from each other varies by up to about 0.4 eV (0.7 in SrTiO₃). No shift of a surface species from a free molecule was checked against measurements, and such a one also has the error of the face's vacuum level. The lines are for this coverage, and include the field of the species in the other cells. In three PBEsol tests outside metals, a quarter of the coverage moved a line by 0.14 to 0.37 eV, or 14 to 27% of the species' change to the vacuum level. A line also depends on its structure: bonds 0.02 Å shorter moved one molecule's Hf 4f by 0.22 eV.", "substrate": {"about": "Its own lines are of a hole on one atom near the clean slab's middle, which is only 4 Å under its outermost atoms, moved by their initial-state shifts to the mean of that element's atoms there.", "binding_energy_eV": {"Zr 3d5/2": {"r²SCAN": 186.73, "HSE06": 186.76, "PBEsol": 186.43}, "O 1s": {"r²SCAN": 535.15, "HSE06": 535.18, "PBEsol": 535.34}}, "standard_deviation_of_those_atoms'_levels_in_r²SCAN_eV": {"Zr": 0.09, "O": 0.29}, "electronic_permittivity_in_the_slab's_middle_in_r²SCAN": 4.9, "change_of_the_vacuum_level_from_the_clean_face's_in_r²SCAN_eV": -0.2}, "lines": [{"line": "Si 2p3/2", "atom": "Si1", "which_is": "Si in C2H6ClSi, bonded to 2 C and Cl, and to O of the surface", "atoms_like_it_with_itself": 1, "bond_lengths_ang": {"C": [1.84, 1.86], "Cl": [2.15], "surface O": [1.63]}, "height_over_the_clean_face's_outermost_heavy_atom_ang": 1.7, "binding_energy_eV": {"r²SCAN": 106.99, "HSE06": 107.08, "PBEsol": 106.89}, "shifts": [{"from": "free SiMe2Cl2's Si bonded to 2 C and 2 Cl", "eV": {"r²SCAN": -1.07, "HSE06": -1.04, "PBEsol": -1.09}, "initial-state_part_in_r²SCAN_eV": -0.01, "final-state_part_in_r²SCAN_eV": -1.06}], "in_r²SCAN": {"bader_charge_without_and_with_the_hole_e": [2.9, 2.24], "species'_gain_of_bader_electrons_with_the_hole": 0.29, "correction_for_the_hole's_images_already_included_eV": 2.62}}, {"line": "Cl 2p3/2", "atom": "Cl2", "which_is": "Cl, bonded to 2 Zr of the surface", "atoms_like_it_with_itself": 1, "bond_lengths_ang": {"surface Zr": [2.64, 2.96]}, "height_over_the_clean_face's_outermost_heavy_atom_ang": 0.9, "binding_energy_eV": {"r²SCAN": 203.35, "HSE06": 203.37, "PBEsol": 203.42}, "shifts": [{"from": "free SiMe2Cl2's Cl bonded to Si", "eV": {"r²SCAN": -2.47, "HSE06": -2.44, "PBEsol": -2.39}, "initial-state_part_in_r²SCAN_eV": -0.72, "final-state_part_in_r²SCAN_eV": -1.75}], "in_r²SCAN": {"bader_charge_without_and_with_the_hole_e": [-0.73, 0.0], "species'_gain_of_bader_electrons_with_the_hole": 0.23, "correction_for_the_hole's_images_already_included_eV": 2.43}}, {"line": "C 1s", "atom": "C3", "which_is": "C in C2H6ClSi, bonded to 3 H and Si", "atoms_like_it_with_itself": 2, "bond_lengths_ang": {"H": [1.09, 1.09, 1.09], "Si": [1.84]}, "height_over_the_clean_face's_outermost_heavy_atom_ang": 2.8, "binding_energy_eV": {"r²SCAN": 289.59, "HSE06": 289.65, "PBEsol": 289.62}, "shifts": [{"from": "free SiMe2Cl2's C bonded to 3 H and Si", "eV": {"r²SCAN": -0.93, "HSE06": -0.9, "PBEsol": -0.94}, "initial-state_part_in_r²SCAN_eV": 0.07, "final-state_part_in_r²SCAN_eV": -1.0}], "in_r²SCAN": {"bader_charge_without_and_with_the_hole_e": [-0.77, -1.44], "species'_gain_of_bader_electrons_with_the_hole": 0.14, "range_of_the_like_atoms'_initial-state_shifts_from_this_one_eV": [0.0, 0.1], "correction_for_the_hole's_images_already_included_eV": 2.79}}, {"line": "Cl 2p3/2", "atom": "Cl4", "which_is": "Cl in C2H6ClSi, bonded to Si, and to Zr of the surface", "atoms_like_it_with_itself": 1, "bond_lengths_ang": {"Si": [2.15], "surface Zr": [2.87]}, "height_over_the_clean_face's_outermost_heavy_atom_ang": 1.9, "binding_energy_eV": {"r²SCAN": 205.03, "HSE06": 205.06, "PBEsol": 205.01}, "shifts": [{"from": "free SiMe2Cl2's Cl bonded to Si", "eV": {"r²SCAN": -0.78, "HSE06": -0.75, "PBEsol": -0.8}, "initial-state_part_in_r²SCAN_eV": 0.55, "final-state_part_in_r²SCAN_eV": -1.33}], "in_r²SCAN": {"bader_charge_without_and_with_the_hole_e": [-0.76, 0.0], "species'_gain_of_bader_electrons_with_the_hole": 0.16, "correction_for_the_hole's_images_already_included_eV": 2.62}}, {"line": "Zr 3d5/2", "atom": "Zr5", "which_is": "surface Zr bonded to 6 O, and to Cl of the species", "atoms_like_it_with_itself": 3, "bond_lengths_ang": {"O": [2.06, 2.14, 2.15, 2.18, 2.21, 2.21], "species Cl": [2.64]}, "height_over_the_clean_face's_outermost_heavy_atom_ang": -1.3, "binding_energy_eV": {"r²SCAN": 186.81, "HSE06": 186.85, "PBEsol": 186.49}, "shifts": [{"from": "the substrate's own line", "eV": {"r²SCAN": 0.08, "HSE06": 0.08, "PBEsol": 0.07}, "initial-state_part_in_r²SCAN_eV": 0.08, "final-state_part_in_r²SCAN_eV": 0.0}], "in_r²SCAN": {"bader_charge_without_and_with_the_hole_e": [2.63, 2.65], "range_of_the_like_atoms'_initial-state_shifts_from_this_one_eV": [-0.19, 0.16], "correction_for_the_hole's_images_already_included_eV": 2.21}}, {"line": "O 1s", "atom": "O6", "which_is": "surface O bonded to 2 Zr, and to Si of the species", "atoms_like_it_with_itself": 1, "bond_lengths_ang": {"Zr": [2.16, 2.25], "species Si": [1.63]}, "height_over_the_clean_face's_outermost_heavy_atom_ang": 0.1, "binding_energy_eV": {"r²SCAN": 536.22, "HSE06": 536.24, "PBEsol": 536.31}, "shifts": [{"from": "the substrate's own line", "eV": {"r²SCAN": 1.08, "HSE06": 1.06, "PBEsol": 0.97}, "initial-state_part_in_r²SCAN_eV": 0.31, "final-state_part_in_r²SCAN_eV": 0.77}], "in_r²SCAN": {"bader_charge_without_and_with_the_hole_e": [-1.51, -0.9], "correction_for_the_hole's_images_already_included_eV": 2.41}}], "agreement_of_the_functionals": {"shifts_whose_sign_they_agree_on": 5, "shifts_whose_sign_they_disagree_on": 0, "other_shifts_within_0.1_eV_of_zero_in_one_or_more": 1, "their_mean_span": "0.06 eV, or 6% of the shifts' mean size"}, "clean_face's_top_atoms'_binding_energies_in_r²SCAN_eV": ["O bonded to 2 Zr, 0.0 Å deep: 534.21", "Zr bonded to 6 O, 1.4 Å deep: 186.75", "O bonded to 3 Zr, 0.4 Å deep: 534.88", "Zr bonded to 7 O, 1.4 Å deep: 186.50", "O bonded to 4 Zr, 2.1 Å deep: 535.05", "O bonded to 3 Zr, 0.9 Å deep: 534.73", "O bonded to 3 Zr, 2.5 Å deep: 534.99"], "structure": {"about": "In Å, with z along the outward normal. The atoms with lines are numbered, and the rest of the species and the slab's nearest atoms follow.", "cell_ang": [[11.97, 0.0, 0.0], [-4.981, 11.115, 0.0], [0.0, 0.0, 23.0]], "atoms": ["Si1 0.00 0.00 0.00", "Cl2 2.06 -2.63 -0.73", "C3 1.39 0.40 1.14", "Cl4 -1.48 1.53 0.27", "Zr5 1.39 -3.79 -3.01", "O6 0.35 0.31 -1.56", "C -0.94 -1.57 0.34", "H -0.53 -2.41 -0.23", "H -0.84 -1.85 1.39", "H -1.99 -1.43 0.12", "H 1.77 1.41 0.93", "H 2.20 -0.31 1.01", "H 1.06 0.37 2.19", "O -0.56 -4.30 -2.56", "O 1.73 -5.81 -3.62", "O 2.59 -2.22 -3.83", "Zr 1.51 -0.42 -3.23", "O 3.43 -4.34 -2.47", "O 0.96 -3.89 -5.18", "O 0.16 -1.96 -3.10", "Zr -1.31 1.43 -2.60", "O -2.41 -0.49 -2.24", "O -0.24 0.65 -4.11", "O 0.12 2.98 -2.55", "Zr -1.82 -2.57 -2.87", "Zr 4.43 -2.34 -2.49", "O 3.32 -0.36 -2.18", "O 2.61 -7.83 -2.18", "O 2.44 1.57 -3.65", "Zr 2.09 -5.74 -5.71", "Zr 2.27 -2.30 -5.98", "Zr 3.86 -6.30 -2.87", "O 3.40 -4.16 -5.89", "O -3.03 -4.13 -2.14"]}, "run_times": ["the ground state of a slab in VASP, in PBEsol and then r²SCAN and then HSE06, with its answer to a field (119 atoms): 3,057 s on 16 vCPUs (AMD EPYC).", "a core hole of a slab in VASP, in PBEsol and then r²SCAN and then HSE06, 6 runs (119 atoms): 1,455 to 1,933 s each on 16 vCPUs (AMD EPYC, Intel Xeon)."]}